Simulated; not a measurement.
{"formula": "Ag4ZrSe4", "space_group": "I-42m", "property": "band gap under pressure", "method": {"name": "r²SCAN+rVV10, from cells of slightly less and more volume with the shape and atoms relaxed, at 0 K", "program": "dft", "known_error": "In our tests of r²SCAN on nine mostly stiff crystals without moments, the gap's dE/d ln V was on average 1.0 eV from the measured one and its dE/dP 7 meV per GPa, though a soft crystal's error per GPa can be many times that."}, "notes": ["The remaining notes are on the crystal's structure and ground state.", "r²SCAN+rVV10 puts Cu's and Ag's filled d levels too high, so such a compound's gap is typically 0.6 to 1.1 eV too narrow, and can close."], "values": {"gap_slope_with_pressure_meV_per_GPa": 33.2, "gap_slope_with_log_volume_eV": -1.63, "least_direct_gap_slope_with_log_volume_eV": -1.15, "hydrostatic_bulk_modulus_GPa": 49.3}, "structure": {"cell": {"a": 6.235, "c": 11.824}, "sites": [["Ag", "4c", 0, 0.5, 0], ["Ag", "4e", 0, 0, 0.2642], ["Zr", "2a", 0, 0, 0], ["Se", "8i", 0.2375, 0.2375, 0.1251]], "relaxed_in": "r²SCAN+rVV10", "starting_structure": "a calculated one from the Alexandria database"}, "ground_state": {"method": "r²SCAN+rVV10", "program": "dft", "energy_above_hull_meV_per_atom": 80, "band_gap_eV": 1.32, "magnetic_order": "none"}, "notes_on_the_results": {"notes": ["With 2% less and more volume (steps of 0.02 in ln V), and the shape and atoms relaxed, the pressure changes by +1.05 and −0.92 GPa, which is a bulk modulus of 49.3 GPa. Each 1% of volume changes a by 0.23% and c by 0.54%.", "The r²SCAN+rVV10 gap changes by +33 meV when squeezed and by −32 meV when stretched, so dE/d ln V is −1.63 eV and dE/dP is 33.2 meV per GPa.", "The least direct gap changes by +25 meV when squeezed and by −21 meV when stretched, so its dE/d ln V is −1.15 eV and its dE/dP is 23.5 meV per GPa."]}, "run_times": {"this_property": ["r²SCAN+rVV10 relaxation in a fixed cell, 7 runs (9 atoms, 200 k-points): from 11 s (2 steps) to 15 s (3 steps) on 16 vCPUs (AMD EPYC), summing to 91 s.", "r²SCAN+rVV10 single point with band energies, 3 runs (9 atoms, bands at 33 k-points): from 12 s (36 k-points) to 23 s (75 k-points) on 4 vCPUs (AMD EPYC), summing to 56 s.", "Together these used 28 vCPU-minutes."]}}